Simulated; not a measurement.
{"formula": "Eu2YbSbO6", "space_group": "P2_1/c", "property": "relaxed structure and formation energy", "method": {"name": "r²SCAN", "program": "dft", "known_error": "On oxides and halides in our tests, it missed measured formation enthalpies by 0.07 eV per atom and volumes by 1% on average. Its competing phases and elements may have used any of our builds. Put on one zero, their energies agreed within 0.13 meV per atom in nine of ten, but about one magnetic run in fifty ended in another state."}, "notes": ["A learned potential took the relaxation's first steps, and DFT finished it. No distortion of lower symmetry was looked for, except any that an order of spins or orbitals brings, so the crystal may be unstable against one.", "The values with spin–orbit coupling rest on a further run, with no atom moved and the spins started along c. All the others leave it out.", "The hull is built from a list of measured and predicted phases of these elements, in the same method. Most of those were relaxed by a learned potential and then loosely by DFT, which in a few left the potential's cell as it was.", "A label such as O1 counts that element's sites, in the structure's order.", "Our list of phases has no other structure of this formula, so none was compared.", "r²SCAN can make the volume of a compound of divalent Eu 5% too small. r²SCAN binds trivalent Yb too weakly, by about 0.6 eV for each Yb atom beyond its usual error, and divalent YbCl₂ by 0.4, in our tests against measurement. It also puts Yb's filled 4f levels too high, which narrows the gap of a compound of divalent Yb or closes it.", "r²SCAN can choose the wrong magnetic order, or give one to a crystal that really has none."], "caution": "Some of these results are doubtful; see the notes after them.", "values": {"formation_energy_eV_per_atom": -2.87, "energy_above_hull_meV_per_atom": 6, "cohesive_energy_eV_per_atom": 5.47, "band_gap_eV": 0.05, "gap_is_direct": true, "least_direct_gap_eV": 0.05, "density_g_per_cm3": 8.36, "volume_Å3_per_atom": 13.8, "magnetic_order": "ferrimagnetic", "kind_of_order_is_decided_in_this_method": false, "net_moment_μB_per_formula_unit": 13.0, "formation_energy_with_spin_orbit_eV_per_atom": -2.876, "band_gap_with_spin_orbit_eV": 0.0, "dimensions_of_bonding": 3, "is_polar": false, "nearest_neighbours_Å": {"Sb–O": 1.99, "Yb–O": 2.25, "Eu–O": 2.44}, "neighbours": {"Eu": "8 O at 2.44 to 2.94 Å [2 more O at 3.38 to 3.47 Å]", "Yb": "6 O (2 at 2.25 and 4 at 2.26 Å) [YbO₆ octahedron]", "Sb": "6 O (2 at 1.99 and 4 at 2.00 Å) [SbO₆ octahedron]", "O1": "1 Sb at 2.00 Å, 1 Yb at 2.26 Å and 2 Eu at 2.44 and 2.55 Å", "O2": "1 Sb at 1.99 Å, 1 Yb at 2.25 Å and 3 Eu (1 at 2.47, 1 at 2.72 and 1 at 2.92 Å)", "O3": "1 Sb at 2.00 Å, 1 Yb at 2.26 Å and 3 Eu (1 at 2.47, 1 at 2.70 and 1 at 2.94 Å)"}, "shortest_distances_of_other_pairs_Å": {"Eu–Yb": 3.35, "Eu–Sb": 3.36, "Eu–Eu": 4.0}, "lowest_mixture_of_other_formulas": [{"formula": "Eu5Sb3O14", "space_group": "R-3m", "share_of_atoms": 0.568, "formation_energy_eV_per_atom": -2.626, "structure_is_by_analogy": true}, {"formula": "Eu2YbO4", "space_group": "Pbam", "share_of_atoms": 0.248, "formation_energy_eV_per_atom": -3.322, "structure_is_by_analogy": true}, {"formula": "Yb2O3", "space_group": "Ia-3", "share_of_atoms": 0.161, "formation_energy_eV_per_atom": -3.469, "structure_is_from": "the Materials Project"}, {"formula": "Sb", "share_of_atoms": 0.023}], "energy_above_that_mixture_meV_per_atom": 6}, "structure": {"cell": {"a": 5.74, "b": 5.875, "c": 9.983, "beta": 124.91}, "sites": [["Eu", "4e", 0.2628, 0.0472, 0.7491], ["Yb", "2a", 0, 0, 0], ["Sb", "2d", 0.5, 0, 0.5], ["O", "4e", 0.1705, 0.0329, 0.267], ["O", "4e", 0.2715, 0.6926, 0.0488], ["O", "4e", 0.3668, 0.2229, 0.0547]], "relaxed_in": "r²SCAN", "before_relaxation": {"source": "a guess, made by putting other elements into another crystal's structure, and relaxing or resizing it with learned potentials", "space_group": "P2_1/c", "cell": {"a": 5.719, "b": 5.887, "c": 9.977, "beta": 124.84}, "sites": [["Eu", "4e", 0.2627, 0.047, 0.7497], ["Yb", "2a", 0, 0, 0], ["Sb", "2d", 0.5, 0, 0.5], ["O", "4e", 0.1711, 0.033, 0.2668], ["O", "4e", 0.2696, 0.6912, 0.0484], ["O", "4e", 0.3665, 0.2222, 0.0535]]}}, "notes_on_the_results": {"notes": ["Through its 8 O, Eu shares faces with 1 Yb and 1 Sb, edges with 4 Eu, 2 Yb and 2 Sb, and corners with 6 Eu, 1 Yb and 1 Sb. Through its 6 O, Yb shares faces with 2 Eu, edges with 4 Eu, and corners with 2 Eu and 6 Sb. Through its 6 O, Sb shares faces with 2 Eu, edges with 4 Eu, and corners with 2 Eu and 6 Yb.", "The formation energy is relative to distorted bcc Eu (antiferromagnetic in r²SCAN), fcc Yb, rhombohedral Sb and O₂ molecules.", "The relaxed crystal is itself among the listed phases, one built by analogy with a form of Sr₂YbSbO₆.", "The magnetic order is undecided, since the lowest states are too close to rank with confidence.", "The band gap is direct, at the zone-boundary point k = (0, 0.5, 0). Both edges of the gap belong to the majority spin. The conduction bands are as low at the zone-boundary point k = (0, 0.5, 0.5), to within 0.01 eV. r²SCAN puts europium's filled 4f states too high, so the real gap may be much wider than r²SCAN's. Here k is in the reciprocal axes of the conventional cell.", "With spin–orbit coupling any gap is at most 0.02 eV."]}, "run_times": {"relaxation_and_ground_state": ["The learned potential PET-OMat, first guess at the structure, which DFT may not use (20 atoms): 11 s on 4 vCPUs (AMD EPYC).", "r²SCAN single point (20 atoms, 36 k-points, spin-polarised): 52 s on 4 vCPUs (Intel Xeon).", "r²SCAN single point, 25 runs (spin-polarised): from 19 s (20 atoms, 96 k-points, light settings) to 2.2 min (40 atoms, 168 k-points) on 16 vCPUs (Intel Xeon), summing to 20 min.", "r²SCAN relaxation, 3 runs (spin-polarised): from 52 s (20 atoms, 150 k-points, 6 steps) to 2.3 min (20 atoms, 336 k-points, 4 steps) on 16 vCPUs (Intel Xeon), summing to 5.3 min.", "r²SCAN single point with band energies, 3 runs (20 atoms, spin-polarised): from 42 s (96 k-points, bands at 20 k-points) to 3.2 min (336 k-points, bands at 258 k-points) on 16 vCPUs (Intel Xeon), summing to 5.4 min.", "r²SCAN+SOC single point with band energies (20 atoms, 96 k-points, bands at 20 k-points): 89 s on 16 vCPUs (Intel Xeon).", "Together these used 8.5 vCPU-hours."]}}